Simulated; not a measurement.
{"what": "the Ga 2p XPS line, atom by atom", "series": ["the Ga 2p line in this stack, by the atom's bonds and depth, with typical atoms of the commonest and the most unlike bondings", "the Ga 2p line of Ga in each bonding at an interface, from that of the In₀.₅Ga₀.₅As there, by the stack"], "stack": "Al₂O₃ on cation-terminated In₀.₅Ga₀.₅As(001)", "model": "The clean cell has 262 atoms and is 11.8 × 11.7 Å in the plane. It repeats 19 Å of In₀.₅Ga₀.₅As and 13 Å of amorphous Al₂O₃, with no vacuum. The cell is a periodic stack of 19 Å of In₀.₅Ga₀.₅As(001), at its own r²SCAN lattice in the plane, and 13 Å of amorphous Al₂O₃, of about 3.2 g/cm³. The alloy is ordered, with In and Ga in alternate planes that are normal to the interface. The channel's two faces have 19 In–O, 14 Ga–O and 2 Ga–H bonds. The film has just enough oxygen to close every shell. The learned potentials NEP89 and PET-MAD melted the film and cooled it over about 140 ps, with restraints that kept the faces' chosen bonds, the layers and a small dipole, and kept it from crystallising. It was chosen from several such quenches for a clean gap and a weak field in the channel, in r²SCAN. r²SCAN made and undid 12 defects in it, to let it settle, and relaxed its atoms and its period. A real interface has many local structures, and this is only one model. The disorder of so small a cell leaves a built-in field of about 0.5 V/nm in the film, in HSE06, which shifts its levels with depth.", "method": "XPS binding energies by ΔSCF in VASP 6.6.1, with plane waves to 420 eV and PAW potentials, in the screened hybrid HSE06, the meta-GGA r²SCAN and the GGA PBEsol, each self-consistent. A binding energy is the total energy with one core electron taken from one atom, less the ground state's, with the atoms held. The valence electrons relax about the hole. The hole is spherical and has no spin, and the other core electrons are frozen, so there are no multiplets, spin–orbit splittings, satellites or widths. The structures were relaxed beforehand in our DFT code's HSE06. The runs have the one k-point (¼, ¼, ¼). The electron leaves the cell, and the hole's periodic images are removed by this study's own solution of Komsa and Pasquarello's model, with the layers' calculated optical permittivities. That leaves a lone hole at its nearest interface, with the thick layer on each side going on for ever, and with any layer of under 8.5 Å between them as it is. No layer has free carriers. The PAW files are Al_GW, As_GW, Ga_d, H, In_d and O. VASP's warning from BRMIX comes once, as a charged cell's run starts from neutral atoms' densities, and is harmless there. Where mixing didn't settle, a run went on by direct minimisation, and any error from FEXCP is that first try's.", "known_errors": "Against measurements, this study's HSE06 values (r²SCAN's at metals) were off on average by 0.32 eV (28.4%) in 55 shifts of atoms at interfaces or defects (with the right sign in 50 of the 51 of 0.3 eV or more), 0.33 eV (12.1%) in 16 shifts between layers (with the right sign in 16 of the 16 of 0.3 eV or more) and 0.42 eV (42% of a typical shift of 1 eV) in 38 lines counted from another element's or from a metal's Fermi level. Our marks are 25% with nine right signs in ten for each of the first two groups, and 0.5 eV for the third. By those, the first misses. Without GeO₂'s values, whose miss led us to change Ge's PAW file, the first group was 0.29 eV (26.6%) off, and the first misses. 49 more measured values have no calculated one. A measured peak's assignment to a bonding is itself often inferred, and some were measured on another shell, as Ga's and Ge's 3d. Of the shifts in the first two groups, Ga's 6 were 0.39 eV (55%) off, too small. As a test of the frozen core, HSE06's shifts between gas molecules were set against all-electron ΔSCF in PySCF: Ga 2p was, on average over 2 shifts, 0.08 eV (5%) too large. In r²SCAN, a cell of twice the area moved six shifts in three clean stacks by up to 0.04 eV (4% of a shift of 1 eV), and a 4 × 4 mesh of k-points by up to 0.01. A shift between two layers includes this model's interface dipole. Its error can only be judged from the band offsets, which have the functional's own error too. In our DFT code's HSE06 its barrier for holes from In₀.₅Ga₀.₅As into amorphous Al₂O₃, as a mean over its interfaces, is 0.50 eV (19%) under one laboratory's measurement.", "conventions": "A shift is positive where the binding energy is higher, and counts from a layer's mean line in the clean stack: Ga 2p from that of the In₀.₅Ga₀.₅As. A mean line is that of the layer's regular inner atoms, with their mean initial state and the mean screening of up to three of them. A shift's initial-state part is that of the core's Kohn–Sham level in the ground state, and its final-state part is the rest, which comes from how the hole is screened. Each binding energy is calculated as a difference from the same line in a gas. A shift uses no measured value. The valence edge of In₀.₅Ga₀.₅As is its bulk's, at the layer's middle in the clean stack, in each functional's own bands, and a crystal's includes spin–orbit coupling. Its distance from this cell's last filled level is our DFT code's, with r²SCAN's for PBEsol. A measurement from the Fermi level is higher by that level's height over the edge. An IAO charge is an atom's charge in our DFT code's intrinsic atomic orbitals, in HSE06, without the hole. Atoms keep their numbers in the clean stack. A depth counts from the plane that divides two layers, which an interface's own atoms can lie on either side of. Interface 1 is the upper cation-terminated (001) face of In₀.₅Ga₀.₅As under Al₂O₃. Interface 2 is the lower cation-terminated (001) face of In₀.₅Ga₀.₅As under Al₂O₃.", "mean_lines": [{"line": "Ga 2p", "layer": "In₀.₅Ga₀.₅As", "inner_atoms": 20, "of_which_a_hole_counts_in_the_mean": 1, "shift_eV": "the zero", "Ga 2p binding energy from the valence edge of In₀.₅Ga₀.₅As, less that of gaseous GaCl₃ from the vacuum, eV": {"HSE06": -9.54, "r²SCAN": -9.33, "PBEsol": -9.05}, "standard_deviation_of_their_initial_state_shifts_in_PBEsol_eV": 0.04, "slope_of_the_layer's_initial_state_shifts_along_z_in_PBEsol_eV_per_nm": 0.04, "part of the line that is screening by the other layers, in the continuum model, eV": 0.02}], "atoms_with_a_hole": [{"atom": "Ga104", "place": "1.0 Å into the In₀.₅Ga₀.₅As from interface 1", "bonds_angstrom": {"O106": 1.895, "O116": 1.929, "As95": 2.419, "As96": 2.471}, "iao_charge": 0.61, "Ga 2p shift, eV": {"HSE06": 0.2, "r²SCAN": 0.18, "PBEsol": 0.11}, "parts_of_PBEsol's_shift_eV": {"initial_state": -0.42, "final_state": 0.53}}, {"atom": "Ga102", "place": "0.5 Å into the In₀.₅Ga₀.₅As from interface 1", "bonds_angstrom": {"H114": 1.555, "O108": 1.911, "As94": 2.46, "As93": 2.585}, "iao_charge": 0.43, "Ga 2p shift, eV": {"HSE06": 0.02, "r²SCAN": 0.01, "PBEsol": -0.05}, "parts_of_PBEsol's_shift_eV": {"initial_state": -0.46, "final_state": 0.41}}, {"atom": "Ga2", "place": "0.5 Å into the In₀.₅Ga₀.₅As from interface 2", "bonds_angstrom": {"H122": 1.566, "O118": 1.856, "As9": 2.485, "As10": 2.586}, "iao_charge": 0.48, "Ga 2p shift, eV": {"HSE06": -0.42, "r²SCAN": -0.4, "PBEsol": -0.41}, "parts_of_PBEsol's_shift_eV": {"initial_state": -0.87, "final_state": 0.46}}, {"atom": "Ga52", "place": "9.3 Å into the In₀.₅Ga₀.₅As from interface 2", "bonds_angstrom": {"As42": 2.472, "As57": 2.475, "As43": 2.478, "As60": 2.48}, "iao_charge": 0.1, "Ga 2p shift, eV": {"HSE06": 0.0, "r²SCAN": 0.0, "PBEsol": 0.01}, "parts_of_PBEsol's_shift_eV": {"initial_state": 0.01, "final_state": 0.0}}], "agreement_of_the_functionals_on_those_shifts": {"margin": 0.1, "all methods": {"on_each_atom's_sign": {"agree": 2, "disagree": 0, "too_close_to_tell": 2}, "on_each_pair's_order": {"agree": 4, "disagree": 0, "too_close_to_tell": 2}}, "r²SCAN against HSE06": {"on_each_atom's_sign": {"agree": 2, "disagree": 0, "too_close_to_tell": 2}, "on_each_pair's_order": {"agree": 5, "disagree": 0, "too_close_to_tell": 1}, "mean_difference": -0.0025, "mean_absolute_difference_as_percent_of_the_mean_size": 7.8, "mean_absolute_difference_in_changes_between_atoms_as_percent_of_their_mean_size": 6.9}, "PBEsol against HSE06": {"on_each_atom's_sign": {"agree": 2, "disagree": 0, "too_close_to_tell": 2}, "on_each_pair's_order": {"agree": 4, "disagree": 0, "too_close_to_tell": 2}, "mean_difference": -0.035, "mean_absolute_difference_as_percent_of_the_mean_size": 28.1, "mean_absolute_difference_in_changes_between_atoms_as_percent_of_their_mean_size": 20.2}}, "PBEsol's initial-state shifts of all the Ga atoms, with no hole": [{"layer": "In₀.₅Ga₀.₅As", "bonded_to": "four As", "atoms": 20, "mean_eV": 0.0, "range_eV": [-0.09, 0.07]}, {"layer": "In₀.₅Ga₀.₅As", "bonded_to": "two As, one H and one O", "atoms": 2, "mean_eV": -0.66, "range_eV": [-0.87, -0.46]}, {"layer": "In₀.₅Ga₀.₅As", "bonded_to": "two As and two O", "atoms": 6, "mean_eV": -0.46, "range_eV": [-1.0, -0.07]}], "median minutes for one hole on 32 CPUs, with each functional starting from the last one's orbitals": {"PBEsol": 7.4, "r²SCAN": 7.9, "HSE06": 43.7}, "run_times": ["single points of the ground state in VASP, in PBEsol, then r²SCAN, then HSE06 (262 atoms): 5,646 s on 32 vCPUs (AMD EPYC).", "single points with a core hole in VASP, in PBEsol, then r²SCAN, then HSE06, 4 runs (262 atoms): 3,405 to 6,158 s each on 32 vCPUs (AMD EPYC)."]}